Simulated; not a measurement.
{"formula": "Ba3Fe3TaSi2O14", "space_group": "P321", "property": "band gap", "method": {"name": "HSE06, without phonons or spin–orbit coupling, but for the values that name the coupling", "program": "dft", "known_error": "In our tests on 44 magnetic insulators of 3d metals, HSE06 missed the measured gap, mostly an edge of absorption, by 0.7 eV on average, and was usually too wide."}, "notes": ["The least direct gap is taken within one spin.", "Excitations within a partly filled d shell can absorb light far below this gap.", "That is with the moments along c, and is only an estimate, since a magnet's band edges may be other states in the two methods.", "The remaining notes are on the crystal's structure and ground state.", "r²SCAN+U can choose the wrong magnetic order, or give one to a crystal that really has none."], "caution": "The crystal's structure or ground state is in some doubt; see the notes after the results.", "values": {"band_gap_eV": 4.1, "gap_type": "between opposite spins", "valence_top_at": "L", "conduction_bottom_at": "M", "least_direct_gap_eV": 4.28, "least_direct_gap_at": "L", "band_gap_with_spin_orbit_eV": 4.09, "sizes_of_the_largest_moments_within_atomic_spheres_μB": {"Fe": 3.85, "O": 0.16}}, "structure": {"cell": {"a": 8.58, "c": 5.248}, "sites": [["Ba", "3e", 0.4321, 0, 0], ["Fe", "3f", 0.7477, 0, 0.5], ["Ta", "1a", 0, 0, 0], ["Si", "2d", "1/3", "2/3", 0.5232], ["O", "2d", "1/3", "2/3", 0.2188], ["O", "6g", 0.101, 0.2158, 0.2233], ["O", "6g", 0.177, 0.7017, 0.6474]], "relaxed_in": "r²SCAN+U (U = 2.5 eV on Fe)", "starting_structure": "a calculated one from the Materials Project"}, "ground_state": {"method": "r²SCAN+U", "program": "dft", "energy_above_hull_meV_per_atom": 0, "band_gap_eV": 2.98, "band_gap_with_spin_orbit_eV": 2.97, "magnetic_order": "ferrimagnetic", "kind_of_order_is_decided_in_this_method": false}, "notes_on_the_results": {"notes": ["The valence top is in the majority spin, and the conduction bottom in the other.", "The gap with spin–orbit coupling is HSE06's, less the 0.01 eV that the coupling takes from the gap in r²SCAN+U on this structure.", "The remaining notes are on the crystal's structure and ground state.", "The magnetic order is undecided, since most of the net moment is that of Fe spins, alone or in chains or layers, on which the other spins' couplings largely cancel, and no order was obtained that differs only in that these alternate.", "A non-collinear magnetic order, of which none was calculated, is likely to be lower."]}, "run_times": {"this_property": ["HSE06 single point with band energies (23 atoms, 36 k-points, bands at 2 k-points, spin-polarised): 16 min on 16 vCPUs (AMD EPYC)."]}}